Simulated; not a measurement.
{"formula": "SrRhTeO6", "space_group": "P312", "property": "electronic permittivity and Born charges", "method": {"name": "HSE06 perturbation theory, with the ions held, on the structure from r²SCAN, in its magnetic order and averaged over that order's domains", "program": "dft", "known_error": "In our tests of HSE06 on 15 magnetic insulators, beside four in which it gave no value or didn't finish, the electronic permittivity was typically 6% from the measured one, and no crystal's mean error was much over 10%, except in two compounds of Eu, whose values were 20 and 51% too high, but no tested crystal had a moment on a 4d or 5d metal."}, "notes": ["The indices and the reflectance, at normal incidence, hold well below the gap and above the vibrations, and the polarisability is by Clausius and Mossotti's relation. A single permittivity is a mean over directions, and the single index and the reflectance follow from the mean electronic permittivity. The principal indices are listed lowest first, and the birefringence is their spread.", "Tensors have x along a and y in the plane of a and b, and a Born tensor is that of the atom at its site's listed position, with a row for each direction of the field.", "The structure's stability wasn't tested in HSE06.", "The values leave out spin–orbit coupling.", "The remaining notes are on the crystal's structure and ground state.", "The magnetic orders were compared without spin–orbit coupling, which is strong on Rh, and can change which is lowest.", "r²SCAN can choose the wrong magnetic order, or give one to a crystal that really has none."], "caution": "Some of these results are doubtful; see the notes after them.", "values": {"electronic_permittivity": 4.1, "refractive_index": 2.03, "principal_refractive_indices": [1.74, 2.154, 2.154], "birefringence": 0.414, "reflectance_below_the_gap": 0.115, "electronic_polarisability_Å3_per_formula_unit": 15.4, "electronic_permittivity_tensor": [[4.64, 0, 0], [0, 4.64, 0], [0, 0, 3.03]], "born_charges_e": [{"site": "Sr", "mean": 2.79, "tensor": [[2.46, 0, 0], [0, 2.46, 0], [0, 0, 3.45]]}, {"site": "Rh", "mean": 3.28, "tensor": [[4.01, 0, 0], [0, 4.01, 0], [0, 0, 1.82]]}, {"site": "Te", "mean": 4.98, "tensor": [[6.35, 0, 0], [0, 6.35, 0], [0, 0, 2.25]]}, {"site": "O", "mean": -1.84, "tensor": [[-1.47, 0.49, 0.45], [0.13, -2.8, -0.33], [0.47, -0.19, -1.25]]}]}, "structure": {"cell": {"a": 5.209, "c": 5.4}, "sites": [["Sr", "1a", 0, 0, 0], ["Rh", "1d", "1/3", "2/3", 0.5], ["Te", "1f", "2/3", "1/3", 0.5], ["O", "6l", 0.3778, 0.0073, 0.7012]], "relaxed_in": "r²SCAN", "starting_structure": "a calculated one, made by putting other elements into a structure from the Materials Project or the Crystallography Open Database and relaxing it with the learned potential PET-OMat"}, "ground_state": {"method": "r²SCAN", "program": "dft", "energy_above_hull_meV_per_atom": 9, "magnetic_order": "ferromagnetic", "kind_of_order_is_decided_in_this_method": false}, "notes_on_the_results": {"notes": ["Where the gap without exact exchange is narrow or closed, as it is here, HSE06's electronic permittivity can be far off.", "The remaining notes are on the crystal's structure and ground state.", "The magnetic order is undecided, since the lowest states are too close to rank with confidence.", "A distortion to a lower symmetry strains the crystal by up to 1.4% and shifts atoms by up to 0.05 Å, which is averaged out in the structure that is given.", "Without a U, the gap in r²SCAN of a compound with moments on an open d shell can be several times too narrow."]}, "run_times": {"this_property": ["HSE06 single point (9 atoms, 60 k-points, spin-polarised): 33 s on 16 vCPUs (AMD EPYC).", "HSE06 DFPT permittivity and Born charges with their ground state (9 atoms, 60 k-points, further k-points of its own for the field's response, spin-polarised): 4.9 min on 16 vCPUs (AMD EPYC).", "Together these used 87 vCPU-minutes."]}}